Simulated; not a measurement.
{"formula": "C16H11NO2", "space_group": "P-1", "property": "band gap under pressure", "method": {"name": "r²SCAN+rVV10, from cells of slightly less and more volume with the shape and atoms relaxed, at 0 K", "program": "dft", "known_error": "In our tests of r²SCAN on nine mostly stiff crystals without moments, the gap's dE/d ln V was on average 1.0 eV from the measured one and its dE/dP 7 meV per GPa, though a soft crystal's error per GPa can be many times that."}, "notes": ["Its molecules, chains or layers are only weakly bound to one another, so the modulus, and any slope per GPa, is rough.", "The remaining notes are on the crystal's structure and ground state.", "In a crystal of molecules, the gap in r²SCAN+rVV10 was typically 35 to 45% narrower than by G₀W₀ in our tests."], "structure": {"cell": {"a": 6.995, "b": 9.397, "c": 9.173, "alpha": 105.44, "beta": 92.91, "gamma": 103.96}, "sites": [["C", "2i", 0.003, 0.133, 0.3508], ["C", "2i", 0.0465, 0.1369, 0.8016], ["C", "2i", 0.0726, 0.7366, 0.6098], ["C", "2i", 0.1135, 0.0009, 0.7638], ["C", "2i", 0.1238, 0.8598, 0.2783], ["C", "2i", 0.1511, 0.2758, 0.9242], ["C", "2i", 0.1842, 0.1257, 0.4249], ["C", "2i", 0.1899, 0.4202, 0.8998], ["C", "2i", 0.2041, 0.2701, 0.0711], ["C", "2i", 0.2371, 0.9896, 0.3899], ["C", "2i", 0.2528, 0.7372, 0.6773], ["C", "2i", 0.2804, 0.5485, 0.0194], ["C", "2i", 0.2991, 0.9976, 0.8296], ["C", "2i", 0.2933, 0.4044, 0.1845], ["C", "2i", 0.3208, 0.2599, 0.5399], ["C", "2i", 0.3672, 0.8692, 0.7879], ["H", "2i", 0.0139, 0.3642, 0.4767], ["H", "2i", 0.1542, 0.4325, 0.7883], ["H", "2i", 0.171, 0.1619, 0.0977], ["H", "2i", 0.1733, 0.7562, 0.2531], ["H", "2i", 0.308, 0.6364, 0.6426], ["H", "2i", 0.3128, 0.6618, 1.0027], ["H", "2i", 0.3351, 0.4044, 0.3002], ["H", "2i", 0.3706, 0.9821, 0.448], ["H", "2i", 0.3921, 0.1008, 0.9096], ["H", "2i", 0.5125, 0.8712, 0.8369], ["H", "2i", 0.4664, 0.6821, 0.294], ["O", "2i", 0.3209, 0.3932, 0.5538], ["O", "2i", 0.4461, 0.2216, 0.6257], ["N", "2i", 0.3323, 0.5418, 0.1592]], "relaxed_in": "r²SCAN+rVV10", "starting_structure": "a measured one from the Crystallography Open Database"}, "values": {"gap_slope_with_pressure_meV_per_GPa": -133, "gap_slope_with_log_volume_eV": 1.66, "least_direct_gap_slope_with_log_volume_eV": 1.53, "hydrostatic_bulk_modulus_GPa": 12.4}, "ground_state": {"method": "r²SCAN+rVV10", "program": "dft", "energy_above_hull_meV_per_atom": 186, "band_gap_eV": 2.48, "magnetic_order": "none"}, "notes_on_the_results": {"notes": ["With 2% less and more volume (steps of 0.02 in ln V), and the shape and atoms relaxed, the pressure changes by +0.27 and −0.23 GPa, which is a bulk modulus of 12.4 GPa. Each 1% of volume changes a by 0.44%, b by 0.39% and c by 0.29%, and the angles too.", "The r²SCAN+rVV10 gap changes by −34 meV when squeezed and by +32 meV when stretched, so dE/d ln V is 1.66 eV and dE/dP is −133.3 meV per GPa.", "The least direct gap changes by −31 meV when squeezed and by +30 meV when stretched, so its dE/d ln V is 1.53 eV and its dE/dP is −123.1 meV per GPa.", "The remaining notes are on the crystal's structure and ground state.", "Its volume ends 7% smaller than in the measured structure from which it began. The calculation leaves out thermal and zero-point expansion."]}, "run_times": {"this_property": ["r²SCAN+rVV10 relaxation in a fixed cell, 11 runs (60 atoms, 80 k-points): from 69 s (1 step) to 2.9 min (10 steps) on 16 vCPUs (Intel Xeon), summing to 20 min.", "r²SCAN+rVV10 single point with band energies, 3 runs (60 atoms, 24 k-points): from 26 s (bands at 49 k-points) to 37 s (bands at 65 k-points) on 16 vCPUs (Intel Xeon), summing to 96 s.", "Together these used 5.7 vCPU-hours."]}}